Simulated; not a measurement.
{"formula": "BaMg2Pd3", "space_group": "P6/mmm", "property": "Bader charges", "method": {"name": "r²SCAN, with Bader's analysis of the density", "program": "our DFT code", "known_error": "In our tests on over 100 crystals, our DFT code's and VASP's mean charges of an element differed by 0.01 e in the median, and by about 0.3 e at most, in perchlorates, where our DFT code's match a calculation with all the electrons."}, "notes": ["A Bader charge is not an oxidation state: in a salt it's usually smaller, and in an alloy it also counts how the atoms share the space.", "Our own script averages the atoms' charges, and gives any maximum of the density on a bond between two like atoms of a non-metal or metalloid to those atoms.", "Electrons between the atoms, as in an electride, count as an atom's unless the density has a maximum there."], "values": {"mean_charges_e": {"Ba": 1.19, "Mg": 1.48, "Pd": -1.38}, "mean_basin_volumes_Å3": {"Ba": 26.8, "Mg": 6.6, "Pd": 28.2}}, "structure": {"cell": {"a": 5.901, "c": 4.127}, "sites": [["Ba", "1a", 0, 0, 0], ["Mg", "2c", "1/3", "2/3", 0], ["Pd", "3g", 0.5, 0, 0.5]], "relaxed_in": "r²SCAN", "starting_structure": "a calculated one from the Alexandria database"}, "ground_state": {"method": "r²SCAN", "program": "our DFT code", "energy_above_hull_meV_per_atom": 86, "magnetic_order": "none"}, "run_times": {"this_property": ["Our DFT code, r²SCAN single point with Bader charges (6 atoms, 972 k-points): 12 s on 4 vCPUs (AMD EPYC)."]}}